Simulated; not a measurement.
{"formula": "Hg2GeSiAs4", "space_group": "I-4", "property": "point defect", "of": {"defect": "P on Si's site"}, "method": {"name": "r²SCAN+rVV10 supercell at one k-point, searched from several starting structures in PBEsol, corrected for its size, and set against HSE06's band edges", "program": "VASP 6.6.1, with our DFT code for the band edges and the permittivity, and pydefect 0.10.1 for the correction", "known_error": "Twenty donors' levels were 0.15 eV from measured ones on average, but the seven deeper than 0.1 eV were 0.4 off and the worst 1.4; formation energies were 0.5 eV off for Schottky and Frenkel pairs, nearly all in halides, and a like calculation of neutral oxygen vacancies was 0.8 eV off; those tests had no host whose gap r²SCAN closes."}, "caution": "Some of these results are doubtful; see the notes after them.", "values": {"host_band_gap_eV": 0.09, "stable_charges": [1, 0], "transition_levels": [{"charges": "+1/0", "above_valence_band_eV": 0.09, "below_conduction_band_eV": 0.0, "kind": "shallow donor"}], "formation_energy_with_fermi_level_at_valence_band_top_eV": {"+1": 0.48, "0": 0.57}, "formation_energy_with_fermi_level_in_mid_gap_eV": 0.52, "growth_for_these_energies": {"favours_the_defect": "most", "chemical_potentials_from_elements_at_0_K_eV": {"P": -0.1, "Si": -0.31}, "in_equilibrium_with": ["the phases into which the crystal would decompose, in its place", "elemental As", "solid SiAs₂ from the Materials Project", "solid SiP₂ from the Materials Project"]}}, "structure": {"cell": {"a": 5.916, "c": 11.156}, "sites": [["Hg", "2a", 0, 0, 0], ["Hg", "2c", 0, 0.5, 0.25], ["Ge", "2b", 0, 0, 0.5], ["Si", "2d", 0, 0.5, 0.75], ["As", "8g", 0.2171, 0.2558, 0.6277]], "relaxed_in": "r²SCAN+rVV10", "starting_structure": "a calculated one from the Open Quantum Materials Database"}, "ground_state": {"method": "r²SCAN+rVV10", "program": "our DFT code", "energy_above_hull_meV_per_atom": 47, "magnetic_order": "none"}, "notes_on_the_results": {"notes": ["Charges from +1 to −3 were calculated, in a supercell of 48 atoms whose images lie 10.9 Å apart. There, at one mean-value k-point, away from Γ, VASP relaxed 19 defect structures with PBEsol, and then, with r²SCAN+rVV10, the best at each charge that the defect held. A relaxation stops, often at its first step in the second functional, once it is predicted to gain under 4 meV more in the first or 8 meV in the second, and that gain is counted. One that runs out of steps may have up to 50 meV left. The size correction (after Kumagai and Oba) uses a static permittivity of 24, from our DFT code's perturbation theory with r²SCAN. That functional gives this crystal next to no gap, so the permittivity is a rough one, from a coarse k-mesh that avoids the points of high symmetry.", "Aligned by the mean electrostatic potential, HSE06's valence-band top lies 0.12 eV below r²SCAN+rVV10's, and its conduction-band bottom 0.05 eV below r²SCAN+rVV10's, whose gap is 0.02 eV with the supercell's settings. Since its bands meet or nearly do, r²SCAN+rVV10's edges needn't be the same states as HSE06's, so whatever rests on them is rough. Spin–orbit coupling is left out, and may narrow that gap by up to a few tenths of an eV. Unless it is said below, a deep level stays put while those edges move, so its depth changes by that edge's shift.", "The level (+1/0) is shallow: no deeper state of its electron was found by a search that began in PBEsol, and a hydrogen-like model with a calculated band mass of 0.067 free-electron masses binds it by under 0.01 eV.", "At a charge of +1, it has 4 As at 2.35 Å, where Si had 4 As at 2.37 Å.", "These energies put the crystal 47 meV per atom above its competing phases of other formulas, so it is taken as level with them, which narrows the chemical potentials' range or fixes them.", "At a charge of −3 at least one starting structure didn't settle, or rearranged the whole cell, and is left out.", "With the Fermi level at the valence-band top, the formation energy is 1.91 eV at a charge of −1, 3.06 eV at −2 and 3.91 eV at −3. By these runs those charges are never stable, and in a larger cell the defect may not keep them.", "The level (+1/0) lies so near the valence-band top that the charge +1 may not be stable. With so narrow a gap in r²SCAN the bands are far from parabolic, so the band mass is rough, and so is a shallow level's depth. Only the nearest neighbours are listed, so longer bonds may be left out.", "The remaining notes are on the crystal's structure and ground state.", "The ground state's bands, in r²SCAN+rVV10, touch or overlap only slightly, and that functional can close a real gap."]}, "run_times": {"this_property": ["Our DFT code, r²SCAN single point, 2 runs (8 atoms): 8 s (4×4×4 k-mesh) and 14 s (200 k-points) on 4 vCPUs (AMD EPYC).", "Our DFT code, r²SCAN single point with band energies, 5 runs (8 atoms): from 7 s (5×5×5 k-mesh, bands at 4 k-points) to 30 s (128 k-points, bands at 98 k-points) on 4 vCPUs (AMD EPYC), summing to 80 s.", "Our DFT code, r²SCAN single point with band energies (8 atoms, 128 k-points, bands at 545 k-points): 30 s on 16 vCPUs (AMD EPYC).", "Our DFT code, HSE06 single point with band energies, 4 runs (8 atoms, 75 k-points, bands at 3 k-points): 66 s to 1.8 min each on 16 vCPUs (AMD EPYC), summing to 5.3 min.", "Our DFT code, r²SCAN DFPT permittivity and Born charges with their ground state (8 atoms, 4×4×4 k-mesh): 3.0 min on 16 vCPUs (AMD EPYC).", "Our DFT code, r²SCAN DFPT Γ-point phonons with their ground state (8 atoms, 4×4×4 k-mesh): 11 min on 16 vCPUs (AMD EPYC).", "pydefect, finite-size charge corrections, 20 runs: 2 to 3 s each on 4 vCPUs (AMD EPYC), summing to 51 s.", "Its runs, timed or not, include those on the perfect crystal, and any on an element, but not those behind its hull of competing phases."]}}